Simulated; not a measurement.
{"formula": "AgAu6Bi", "space_group": "P4/mmm", "property": "electric field gradients and quadrupole couplings", "method": {"name": "r²SCAN", "program": "dft", "known_error": "These runs use's own PAW data, which differ from the ground state's."}, "notes": ["Spin–orbit coupling is left out, which can move the gradients at and beside Au and Bi. In our tests it moved some heavy elements' by next to nothing, and Bi's in Bi₂Se₃ by over half."], "structure": {"cell": {"a": 4.259, "c": 8.36}, "sites": [["Ag", "1a", 0, 0, 0], ["Au", "1c", 0.5, 0.5, 0], ["Au", "1d", 0.5, 0.5, 0.5], ["Au", "4i", 0, 0.5, 0.2335], ["Bi", "1b", 0, 0, 0.5]], "relaxed_in": "r²SCAN", "starting_structure": "a calculated one from the Alexandria database"}, "values": {"sites": {"Ag": {"Vzz_1e21_V_per_m2": 0.97, "asymmetry": 0.0}, "Au1": {"Vzz_1e21_V_per_m2": -2.42, "asymmetry": 0.0, "isotope": "197Au", "quadrupole_coupling_size_MHz": 32.1, "highest_NQR_line_MHz": 16.0}, "Au2": {"Vzz_1e21_V_per_m2": -6.98, "asymmetry": 0.0, "isotope": "197Au", "quadrupole_coupling_size_MHz": 92.3, "highest_NQR_line_MHz": 46.1}, "Au3": {"Vzz_1e21_V_per_m2": -6.86, "asymmetry": 0.11, "isotope": "197Au", "quadrupole_coupling_size_MHz": 90.7, "highest_NQR_line_MHz": 45.5}, "Bi": {"Vzz_1e21_V_per_m2": 12.2, "asymmetry": 0.0, "Vzz_axis": "along c", "isotope": "209Bi", "quadrupole_coupling_size_MHz": 124, "highest_NQR_line_MHz": 20.7}}}, "ground_state": {"method": "r²SCAN", "program": "dft", "energy_above_hull_meV_per_atom": 73, "magnetic_order": "none"}, "notes_on_the_results": {"notes": ["The gradients are for atoms at rest. Vzz is the tensor's principal value of largest size. A coupling is the size of eQVzz/h, for the isotope's tabulated quadrupole moment Q (Stone, IAEA, INDC(NDS)-0833, 2021, and for Bi arXiv:2503.19488). A site's number counts its element's sites in the structure's order.", "By Löwdin's projections in the DFT code, Bi's p orbital along the axis of Vzz holds 1.09 electrons, and the two across it 1.13 each on average. These counts move charge from anions to cations, so they compare only between sites with like neighbours, and to about 0.03 electron. In our tests an imbalance of under 0.2 electron followed the gradient poorly.", "The gradient at Au1, Au2 and Au3 is less sure than the known error says. Those of linear gold(I) were 11 to 38% too small, and those of square-planar gold(III) up to 1.9 mm/s off, most of all where the measured one is near zero.", "At Ag, Au1, Au2 and Au3, a coarser mesh of k-points may change the gradient by up to a quarter, or by 0.04 × 10²¹ V/m² where it is small.", "The remaining notes are on the crystal's structure and ground state.", "Spin–orbit coupling takes the ground state's density of states at the Fermi level from 0.30 to 0.37 per eV per atom."]}, "run_times": {"this_property": ["r²SCAN single point with electric field gradients (8 atoms, 2,700 k-points): 1.8 min on 4 vCPUs (Intel Xeon).", "r²SCAN single point with electric field gradients on a coarser k-mesh as a check (8 atoms, 1,210 k-points): 48 s on 4 vCPUs (Intel Xeon).", "r²SCAN single point (8 atoms, 576 k-points): 47 s on 4 vCPUs (Intel Xeon).", "Together these used 14 vCPU-minutes."]}}